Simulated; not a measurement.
{"formula": "Ag2ZnSnTe2S2", "space_group": "Fmm2", "property": "quasiparticle band gap", "method": {"name": "G₀W₀ from HSE06, without phonons or spin–orbit coupling", "program": "dft"}, "notes": ["Spin–orbit coupling on Sn and Te can narrow the gap by tenths of an eV or more where their p or d states form a band edge, above all a degenerate one.", "The DFT code gives the quasiparticle levels, and our own scripts extrapolate them in plane waves and k-points and interpolate them onto a denser mesh of k-points.", "Coordinates of k are in the reciprocal axes of the conventional cell.", "The remaining notes are on the crystal's structure and ground state.", "r²SCAN+rVV10 puts Cu's and Ag's filled d levels too high, so such a compound's gap is typically 0.6 to 1.1 eV too narrow, and can close."], "caution": "Some of these results are doubtful; see the notes after them.", "values": {"band_gap_eV": 0.51, "gap_type": "indirect", "valence_top_at": "zone-boundary point k = (1, 0, 0)", "conduction_bottom_at": "Γ", "least_direct_gap_eV": 0.6, "least_direct_gap_at": "Γ", "numerical_error_eV": 0.07, "quasiparticle_weight_at_valence_top": 0.72, "quasiparticle_weight_at_conduction_bottom": 0.74, "gap_between_the_same_states_in_HSE06_eV": 0.19, "gap_between_the_same_states_with_bare_exchange_eV": 5.2, "band_gap_with_spin_orbit_eV": null}, "structure": {"cell": {"a": 8.039, "b": 8.58, "c": 12.425}, "sites": [["Ag", "8b", 0.25, 0.25, 0], ["Zn", "4a", 0, 0, 0.2076], ["Sn", "4a", 0, 0, 0.7222], ["Te", "8c", 0, 0.2347, 0.3451], ["S", "8d", 0.2492, 0, 0.1051]], "relaxed_in": "r²SCAN+rVV10", "starting_structure": "a calculated one from the Open Quantum Materials Database"}, "ground_state": {"method": "r²SCAN+rVV10", "program": "dft", "energy_above_hull_meV_per_atom": 114, "band_gap_eV": 0.0, "band_gap_with_spin_orbit_eV": 0.0, "magnetic_order": "none"}, "notes_on_the_results": {"notes": ["On 64 k-points, with the screening and the empty bands cut off at 100 eV, G₀W₀'s gap is an unconverged 0.40 eV. Extrapolating the mesh, from 32 and 64 points, changes that by +0.06 eV. Extrapolating the basis, by runs with harder PAW files and cutoffs of up to 260 eV on a coarser mesh, and by a remainder that is fitted to higher cutoffs in small cells, changes it by +0.05 eV. The numerical error is about ±0.07 eV, mostly from the k-mesh.", "A gap as narrow as HSE06's screens too strongly, and one step of GW from it is unreliable.", "The gap with spin–orbit coupling isn't given. The coupling's effect is taken from r²SCAN's band edges, and without a hybrid the crystal has hardly any gap."], "on_the_method": {"known_error": "We have no test from so narrow a gap in HSE06, and in our tests on six crystals whose gaps in r²SCAN are too narrow to start from, G₀W₀ from HSE06 without spin–orbit coupling was 0.1 to 0.5 eV wider than the measured gap."}}, "run_times": {"this_property": ["G₀W₀@HSE06 quasiparticle energies with their ground state, 5 runs (8 atoms): from 15 s (2 k-points, 585 bands, 105 eV screening cutoff) to 3.4 min (4×4×4 k-mesh, 541 bands, 100 eV screening cutoff) on 16 vCPUs (Intel Xeon), summing to 6.5 min.", "G₀W₀@HSE06 quasiparticle energies with their ground state (8 atoms, 2 k-points, 541 bands, 100 eV screening cutoff): 31 s on 4 vCPUs (Intel Xeon).", "r²SCAN+rVV10 single point with band energies (8 atoms, 200 k-points, bands at 13 k-points): 32 s on 4 vCPUs (Intel Xeon).", "r²SCAN single point, 2 runs (8 atoms): 11 s (45 k-points) and 41 s (384 k-points) on 4 vCPUs (Intel Xeon).", "r²SCAN single point with band energies, 4 runs (8 atoms, 200 k-points): from 11 s (bands at 18 k-points) to 3.1 min (bands at 602 k-points) on 4 vCPUs, summing to 4.2 min.", "Together these used 2.1 vCPU-hours."]}}